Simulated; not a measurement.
{"formula": "SrLaAuTe2Se", "space_group": "Cmcm", "property": "electronic permittivity and Born charges", "method": {"name": "HSE06 perturbation theory, with the ions held, on the structure from r²SCAN+rVV10", "program": "dft", "known_error": "In our tests of HSE06 on 19 crystals without moments, the electronic permittivity was typically 2% from the measured one, and at worst 35% too low."}, "notes": ["The indices and the reflectance, at normal incidence, hold well below the gap and above the vibrations, and the polarisability is by Clausius and Mossotti's relation. A single permittivity is a mean over directions, and the single index and the reflectance follow from the mean electronic permittivity. The principal indices are listed lowest first, and the birefringence is their spread.", "Tensors have x along a and y in the plane of a and b, and a Born tensor is that of the atom at its site's listed position, with a row for each direction of the field.", "The structure's stability wasn't tested in HSE06.", "The values leave out spin–orbit coupling.", "The remaining notes are on the crystal's structure and ground state.", "Without spin–orbit coupling, a narrow gap in r²SCAN+rVV10 of a compound of Sb, Te, Hg or Tl can be too wide as well as too narrow.", "With spin–orbit coupling a gap in r²SCAN+rVV10 is usually too narrow, so it needn't be nearer the real one than the gap without."], "caution": "Some of these results are doubtful; see the notes after them.", "values": {"electronic_permittivity": 8.18, "refractive_index": 2.86, "principal_refractive_indices": [2.849, 2.857, 2.876], "birefringence": 0.027, "reflectance_below_the_gap": 0.232, "electronic_polarisability_Å3_per_formula_unit": 30.2, "electronic_permittivity_tensor": [[8.27, 0, 0], [0, 8.16, 0], [0, 0, 8.12]], "born_charges_e": [{"site": "Sr", "mean": 2.97, "tensor": [[2.69, 0, 0], [0, 3.41, 0], [0, 0, 2.82]]}, {"site": "La", "mean": 3.83, "tensor": [[4.27, 0, 0], [0, 2.8, 0.94], [0, 0.4, 4.4]]}, {"site": "Au", "mean": 0.78, "tensor": [[1.04, 0, 0], [0, 0.87, 0], [0, 0, 0.42]]}, {"site": "Te", "mean": -2.35, "tensor": [[-2.54, 0, 0], [0, -2.31, 0.29], [0, 0.4, -2.21]]}, {"site": "Se", "mean": -2.87, "tensor": [[-2.92, 0, 0], [0, -2.46, 0], [0, 0, -3.23]]}]}, "structure": {"cell": {"a": 4.422, "b": 14.616, "c": 11.108}, "sites": [["Sr", "4c", 0, 0.2649, 0.25], ["La", "4a", 0, 0, 0], ["Au", "4c", 0, 0.5269, 0.25], ["Te", "8f", 0, 0.3476, 0.5652], ["Se", "4c", 0, 0.9178, 0.25]], "relaxed_in": "r²SCAN+rVV10", "starting_structure": "a calculated one from the Open Quantum Materials Database"}, "ground_state": {"method": "r²SCAN+rVV10", "program": "dft", "energy_above_hull_meV_per_atom": 73, "magnetic_order": "none"}, "notes_on_the_results": {"notes": ["Those differ slightly, which adds to the error of any difference between the runs, and can by itself fail a check.", "The field's first k-mesh was too coarse, so HSE06's response is from a finer one.", "Where the gap without exact exchange is narrow or closed, as it is here, HSE06's electronic permittivity can be far off."]}, "run_times": {"this_property": ["HSE06 single point (12 atoms, 24 k-points): 31 s on 16 vCPUs (Intel Xeon).", "HSE06 DFPT permittivity and Born charges with their ground state (12 atoms, 24 k-points): 28 min on 32 vCPUs (Intel Xeon).", "r²SCAN DFPT permittivity and Born charges with their ground state (12 atoms, 24 k-points): 2.2 min on 16 vCPUs (Intel Xeon).", "r²SCAN DFPT permittivity and Born charges with their ground state (12 atoms, 80 k-points, 240-point k-mesh for the density and further k-points of its own for the field's response): 2.8 min on 16 vCPUs (Intel Xeon).", "HSE06 DFPT permittivity and Born charges with their ground state (12 atoms, 96 k-points, further k-points of its own for the field's response): 9.9 min on 32 vCPUs (Intel Xeon).", "Together these used 22 vCPU-hours."]}}